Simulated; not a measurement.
{"formula": "EuMnO3", "space_group": "Pnma", "property": "relaxed structure and ground state", "method": {"name": "r²SCAN", "program": "VASP 6.6.1", "in_general": "The crystal is relaxed with density functional theory in VASP, a plane-wave PAW code, using r²SCAN, a meta-GGA functional, with spin. DFT starts from a learned potential's guess (PET-MAD or PET-OMat) where that lies near the starting structure, and from the starting structure too where the guess goes far. A few collinear magnetic orders are tried wherever a moment survives, and the relaxation keeps the starting symmetry unless such an order lowers it. All this is at 0 K, for perfectly ordered crystals, without zero-point energy, spin–orbit coupling, a Hubbard U or long-range dispersion forces. VASP gives the energies, forces and stresses, and our own optimiser moves the atoms and the cell, with the stress corrected for the finite cutoff.", "caveats": ["r²SCAN puts Eu's filled 4f levels too high, which narrows the gap of a compound of divalent Eu or closes it, and its volume can be 5% too small. It also binds trivalent Eu too weakly, by about 0.6 eV for each Eu atom beyond its usual error, in our test against measurement.", "In our tests r²SCAN made most magnetic metals' net moments too large, a few by over half. A weak moment can be several times too large, and even a large one may not be real.", "The ground state's runs didn't search the filling of the open d or f shell, so a state of lower energy, perhaps with a gap, may have been missed."]}, "notes": ["r²SCAN puts Eu's filled 4f levels too high, which narrows the gap of a compound of divalent Eu or closes it, and its volume can be 5% too small. It also binds trivalent Eu too weakly, by about 0.6 eV for each Eu atom beyond its usual error, in our test against measurement.", "In our tests r²SCAN made most magnetic metals' net moments too large, a few by over half. A weak moment can be several times too large, and even a large one may not be real."], "caution": "Some of these results are doubtful; see the notes after them.", "structure": {"cell": {"a": 5.417, "b": 7.674, "c": 5.395}, "sites": [["Eu", "4c", 0.0323, 0.25, 0.4952], ["Mn", "4a", 0, 0, 0], ["O", "4c", 0.4901, 0.25, 0.5615], ["O", "8d", 0.2142, 0.5321, 0.7146]], "relaxed_in": "r²SCAN", "starting_structure": "a measured one from the Crystallography Open Database", "before_relaxation": {"space_group": "Pnma", "cell": {"a": 5.866, "b": 7.448, "c": 5.34}, "sites": [["Eu", "4c", 0.0759, 0.25, 0.4841], ["Mn", "4a", 0, 0, 0], ["O", "4c", 0.47, 0.25, 0.6], ["O", "8d", 0.1746, 0.5487, 0.7065]]}}, "values": {"volume_Å3_per_atom": 11.21, "density_g_per_cm3": 7.55, "formation_energy_eV_per_atom": -2.771, "cohesive_energy_eV_per_atom": 5.55, "band_gap_eV": 0.0, "magnetic_order": "ferrimagnetic", "net_spin_moment_μB_per_formula_unit": 2.84, "largest_atomic_spin_moment_μB": 6.28}, "measured": ["Measured at an unlisted temperature: a = 5.866 Å, b = 7.448 Å and c = 5.340 Å (Mori et al., Materials Letters 54, 238, 2002; COD 1531803). The relaxed volume is 3.9% smaller. In the measured cell, the relaxed fractional coordinates put every atom within 0.27 Å of its measured place. One Eu atom's 8 nearest O in the measured crystal lie at a mean of 2.46 Å, and in the relaxed one the same atoms lie at a mean of 2.54 Å. Either the calculation or the measurement may be at fault, since published coordinates are often much less sure than the cell."], "notes_on_the_results": {"notes": ["Relaxed EuMnO₃: space group Pnma, 20 atoms in the primitive cell, 11.21 Å³ per atom, 7.55 g/cm³", "Neighbours: Eu has 10 O at 2.40 to 3.01 Å [2 more O at 3.18 Å]. Mn has 6 O (2 at 1.94 and 4 at 1.95 Å) [MnO₆ octahedron]. O1 has 2 Mn at 1.95 Å (160° apart) and 4 Eu (2 at 2.40 to 2.51 and 2 at 2.96 to 3.01 Å). O2 has 2 Mn at 1.94 and 1.95 Å (158° apart) and 3 Eu (1 at 2.42, 1 at 2.64 and 1 at 2.66 Å). The shortest Eu–Mn distance is 3.18 Å, Eu–Eu 3.79 Å and Mn–Mn 3.82 Å.", "DFT ends in this structure both from the starting structure and from a learned potential's guess.", "Formation energy: −2.771 eV per atom, from distorted bcc Eu (space group Cmme, antiferromagnetic in r²SCAN), antiferromagnetic δ-Mn (space group Im-3m, lower in r²SCAN than its usual form) and O₂ molecules.", "A moment of about 6 μB marks Eu as trivalent, or nearly so. The real trivalent ion has no moment in its ground state, since its orbital moment, which is left out here, cancels its spin. r²SCAN also puts its one empty majority-spin 4f level at or just above the Fermi level, which closes any real gap or makes it far too narrow.", "Magnetism: undecided, since the lowest states are too close to rank with confidence. One has a net moment of 3.6 μB per formula unit, and the results here are for another, which is ferrimagnetic, with a net moment of 2.84 μB per formula unit (μ₀M = 0.590 T). Spins are opposed in all of the Eu–Mn pairs at 3.18 Å and in all at 3.29 Å. The pairs of Mn spins that O bridges at over 140° are Mn–O–Mn at 3.83 Å (158 to 160°). The moments within atomic spheres, whose radii are about 0.4 of each atom's shortest bond and so grow with it, are Eu 6.28, Mn −3.04, O1 −0.06, O2 −0.06 μB.", "This is the lowest state found from 26 collinear starts (19 more did not converge). On the structure relaxed from parallel spins, rougher runs with fewer k-points give the states these energies in meV per Eu or Mn atom, by the share of pairs that are opposed: this order (none of Mn–Mn at 3.82 Å, none at 3.85 Å, none of Eu–Eu at 3.79 Å, none at 3.86 Å and all of Eu–Mn at 3.18 Å), −4.0; none of Mn–Mn at 3.82 Å, none at 3.85 Å, all of Eu–Eu at 3.79 Å, all at 3.86 Å and half of Eu–Mn at 3.18 Å, −0.4; none of Mn–Mn at 3.82 Å, none at 3.85 Å, all of Eu–Eu at 3.79 Å, half at 3.86 Å and half of Eu–Mn at 3.18 Å, −0.1; parallel, 0; all of Mn–Mn at 3.82 Å, all at 3.85 Å, none of Eu–Eu at 3.79 Å, none at 3.86 Å and half of Eu–Mn at 3.18 Å, +109. With each relaxed and with the full k-points, this state lies 4.3 meV per Eu or Mn atom below parallel spins. The list leaves out further states, from +0.5 up.", "Band gap (r²SCAN): none, so it is a metal. The density of states at the Fermi level, averaged over about 0.1 eV, is 1.09 per eV per atom. Its spin polarisation is 78%, in favour of the majority spin. It isn't a half-metal: the majority spin has a gap of 0.30 eV, but the Fermi level lies 0.06 eV above it."], "on_the_method": {"caveats": ["A moment of about 6 μB marks Eu as trivalent, or nearly so. The real trivalent ion has no moment in its ground state, since its orbital moment, which is left out here, cancels its spin. r²SCAN also puts its one empty majority-spin 4f level at or just above the Fermi level, which closes any real gap or makes it far too narrow."]}}, "run_times": {"this_calculation": ["VASP, r²SCAN single point, 8 runs (20 atoms, spin-polarised, light settings): from 17 min (24 k-points) to 41 min (72 k-points) on 4 vCPUs, summing to 3.7 h.", "VASP, r²SCAN single point, 23 runs (20 atoms, spin-polarised): from 9.9 min to 5.0 h (both of those: 72 k-points, light settings) on 16 vCPUs, summing to 16 h.", "The learned potential PET-OMat, finite-difference Hessian to precondition DFT's relaxation, 8 runs (20 atoms): 8 to 15 s each on 4 vCPUs, summing to 86 s.", "VASP, r²SCAN relaxation, 5 runs (20 atoms, spin-polarised): from 33 min (36 k-points, 4 steps) to 4.6 h (96 k-points, 10 steps) on 16 vCPUs, summing to 9.9 h.", "VASP, r²SCAN relaxation, 3 runs (20 atoms, spin-polarised): from 29 min (216 k-points, 2 steps) to 74 min (216 k-points, 3 steps) on 32 vCPUs, summing to 2.4 h.", "VASP, r²SCAN single point, unfinished, 5 runs (40 atoms, 32 k-points, spin-polarised, light settings): 6.0 h each on 16 vCPUs, summing to 30 h.", "VASP, r²SCAN single point, with its SCF unconverged, 29 runs (spin-polarised, light settings): from 1.9 h (20 atoms, 72 k-points) to 5.8 h (40 atoms, 32 k-points) on 16 vCPUs, summing to 100 h.", "VASP, check of an input that wasn't run, unfinished, 15 runs: 1 to 3 s each on 16 vCPUs, summing to 29 s.", "VASP, r²SCAN single point with band energies (20 atoms, 216 k-points, bands at 147 k-points, spin-polarised): 2.2 h on 16 vCPUs (AMD EPYC).", "Together these used 2628 vCPU-hours."]}}